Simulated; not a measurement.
{"formula": "Ge3O4", "space_group": "Pbam", "property": "refractive index and optical absorption", "method": {"name": "r²SCAN by independent particles, moved to HSE06's gap, without excitons, local fields, phonons or spin–orbit coupling", "program": "dft", "known_error": "In our tests on 54 crystals with direct gaps over 1.2 eV, it missed the refractive index measured below the gap by 3% on average, while Abbe numbers were about a quarter too high, and absorption near the edge was often only half the measured."}, "notes": ["The onsets share the error of HSE06's gap. In our tests on 31 oxides and halides of Zn, Cd, Ga, In, Ge, Sn or Sb, HSE06's gap was nearly always narrower than the measured one, by 0.55 eV on average.", "Coordinates of k are in the reciprocal axes of the conventional cell.", "The remaining notes are on the crystal's structure and ground state.", "The gap in r²SCAN is typically 20 to 30% too narrow, by our tests."], "caution": "The crystal's structure or ground state is in some doubt; see the notes after the results.", "values": {"refractive_index_at_long_wavelengths": 2.22, "electronic_permittivity": 4.91, "refractive_index_at_589_nm": 2.35, "refractive_index_at_589_nm_by_polarisation": {"along a": 2.25, "along b": 2.16, "along c": 2.63}, "birefringence_at_long_wavelengths": 0.305, "birefringence_at_589_nm": 0.47, "abbe_number": null, "onset_of_direct_absorption_at_1_per_μm_eV": 2.62, "onset_above_band_gap_eV": 0.29, "onset_of_direct_absorption_at_10_per_μm_eV": 3.43, "direct_absorption_at_589_nm_per_μm": 0, "efficiency_of_an_ideal_solar_cell_0.5_μm_thick_by_direct_absorption_percent": 11.2}, "structure": {"cell": {"a": 8.448, "b": 7.383, "c": 2.903}, "sites": [["Ge", "2a", 0, 0, 0], ["Ge", "4h", 0.1616, 0.3553, 0.5], ["O", "4g", 0.1638, 0.1777, 0], ["O", "4h", 0.1014, 0.8758, 0.5]], "relaxed_in": "r²SCAN", "starting_structure": "a guess, made by putting other elements into another crystal's structure, and relaxing or resizing it with learned potentials"}, "ground_state": {"method": "r²SCAN", "program": "dft", "energy_above_hull_meV_per_atom": 173, "magnetic_order": "none"}, "notes_on_the_results": {"notes": ["Every transition is moved up by 0.46 eV, which makes the least direct gap 2.37 eV, as in HSE06. The band gap in HSE06 is 2.33 eV, and without phonons nothing is absorbed between the two.", "The transition across r²SCAN's least direct gap, at a point near k = (0, 0.2, 0.5), is weak: its Kane energy 2|p|²/m is 0.11 eV, as a mean over polarisations (0.00 along a, 0.00 along b and 0.33 along c). The first transition at that point whose mean Kane energy is 1 eV or more lies 0.66 eV higher.", "Some polarisation reaches 1 per μm at 2.40 eV, and at 3.69 eV all of them do, a spread of 1.29 eV. By axis, it is first reached at 3.06 eV along a, 3.69 eV along b and 2.40 eV along c.", "Up to 9 eV, the mean ε₂, smoothed by 0.1 eV, has peaks of 4.0 at 4.2 eV, 4.9 at 5.8 eV, 4.4 at 7.2 eV and 5.4 at 8.1 eV.", "The mean index rises by 0.1707 from 656 to 486 nm, for an Abbe number of 7.9, which doesn't count, since the crystal absorbs at or near those wavelengths.", "Sunlight (AM1.5G) offers 8.5 mA/cm² above the band gap of 2.33 eV, of which a film 500 nm thick on a mirror, with no reflection at its front, absorbs 6.0. With only the radiative loss of a perfect absorber with that gap, a film's efficiency would be 11.2%.", "The remaining notes are on the crystal's structure and ground state.", "The crystal's relaxation moved far from the starting structure.", "Another structure of this formula, one built by analogy with a form of Pb₃O₄, in space group P4_2/mbc, lies 73 meV per atom below the crystal."]}, "run_times": {"this_property": ["HSE06 single point with band energies (14 atoms, 48 k-points, bands at 3 k-points): 16 s on 16 vCPUs (AMD EPYC).", "r²SCAN single point with independent-particle optics (14 atoms, 96 k-points, 48-point k-mesh for the optics, 107 bands, k·p interpolation between the k-points): 36 s on 4 vCPUs (AMD EPYC).", "r²SCAN single point with independent-particle optics (14 atoms, 96 k-points, 1 k-point for the optics, 20 empty bands): 12 s on 4 vCPUs (AMD EPYC).", "Together these used 7.5 vCPU-minutes."]}}